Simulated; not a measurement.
{"formula": "Sc5Cu2Sb", "space_group": "I4/mcm", "property": "electric field gradients and quadrupole couplings", "method": {"name": "r²SCAN", "program": "dft", "known_error": "In our tests on 74 crystals, 83 quadrupole couplings of various elements lay typically 10% from the measured ones, and within 25% four times in five, though small ones can be far off."}, "notes": ["The gradients are for atoms at rest. Vzz is the tensor's principal value of largest size. A coupling is the size of eQVzz/h, for the isotope's tabulated quadrupole moment Q (Stone, IAEA, INDC(NDS)-0833, 2021). A site's number counts its element's sites in the structure's order.", "Spin–orbit coupling is left out, which can move the gradients at and beside Sb. In our tests it moved some heavy elements' by next to nothing, and Bi's in Bi₂Se₃ by over half."], "caution": "Some of these results are doubtful; see the notes after them.", "structure": {"cell": {"a": 7.39, "c": 11.988}, "sites": [["Sc", "4c", 0, 0, 0], ["Sc", "16l", 0.1558, 0.6558, 0.14], ["Cu", "8h", 0.3696, 0.8696, 0], ["Sb", "4a", 0, 0, 0.25]], "relaxed_in": "r²SCAN", "starting_structure": "a calculated one from the Alexandria database"}, "values": {"sites": {"Sc1": {"Vzz_1e21_V_per_m2": 3.82, "asymmetry": 0.0, "isotope": "45Sc", "quadrupole_coupling_size_MHz": 20.3, "highest_NQR_line_MHz": 4.36}, "Sc2": {"Vzz_1e21_V_per_m2": -0.92, "asymmetry": 0.82, "isotope": "45Sc", "quadrupole_coupling_size_MHz": 4.91, "highest_NQR_line_MHz": 0.976}, "Cu": {"Vzz_1e21_V_per_m2": 3.67, "asymmetry": 0.05, "Vzz_axis": "along c", "isotope": "63Cu", "quadrupole_coupling_size_MHz": 19.5, "highest_NQR_line_MHz": 9.76}, "Sb": {"Vzz_1e21_V_per_m2": -4.86, "asymmetry": 0.0, "isotope": "121Sb", "quadrupole_coupling_size_MHz": 63.8, "highest_NQR_line_MHz": 19.1}}}, "ground_state": {"method": "r²SCAN", "program": "dft", "energy_above_hull_meV_per_atom": 16, "magnetic_order": "none"}, "notes_on_the_results": {"notes": ["By Löwdin's projections, Cu's d orbitals hold 9.65 electrons, and dxy + dx²−y² − (dxz + dyz)/2 − dz² is −0.02, with z along the axis of Vzz. These counts move charge from anions to cations, so they compare only between sites with like neighbours, and to about 0.03 electron. A positive imbalance makes Vzz more positive, but uneven p orbitals, which aren't counted, often outweigh it.", "At Sc1, Sc2 and Sb, a coarser mesh of k-points may change the gradient by up to a quarter, or by 0.04 × 10²¹ V/m² where it is small.", "Where the asymmetry is near 1, Vzz's sign and axis say little."]}, "run_times": {"this_property": ["r²SCAN single point with electric field gradients, 2 runs (16 atoms): 9 s (7×7×7 k-mesh) and 16 s (600 k-points) on 16 vCPUs (AMD EPYC).", "r²SCAN single point (16 atoms, 7×7×7 k-mesh): 23 s on 16 vCPUs (AMD EPYC).", "Together these used 13 vCPU-minutes."]}}